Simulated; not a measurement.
{"step": "Al(CH3)Cl2* → Al(CH3)Cl* + Cl*", "face": "Ni(111)", "about": "Part of a network of reactions for the thermal atomic layer deposition of Ni on itself. The slab was cut from the crystal at rev-vdW-DF2's lattice (a = 3.497 Å), and is 6.1 Å thick, with its lowest 50% of atoms held. It's a magnet in rev-vdW-DF2, with up to 0.7 μB on an atom, and the learned potentials that proposed its structures take no spin. In rev-vdW-DF2's tests of this slab with Cl, CO and an adatom, a finer k-mesh than the energies' moved an energy of adsorption by up to 0.01 eV (0.8%), a wider cell (where the site was the same) by 0.007 eV (0.4%), and more held layers by 0.01 eV (0.6%), where the percentages are of those energies' mean size. r²SCAN+rVV10 makes the clean slab a stronger magnet than rev-vdW-DF2 does (0.81 μB an atom against 0.65), and can stand apart on it: counted from CH₄ and H₂, it puts a C atom 0.48 eV higher, against at most 0.13 on the pure metals without spin.", "method": "Plane-wave PAW DFT in our DFT code. rev-vdW-DF2 made the structures and vibrations, from starts that learned potentials proposed, and r²SCAN+rVV10, optB88-vdW and RPBE are single points on those structures. optB88-vdW is close kin to rev-vdW-DF2, so their agreement shows little, and RPBE has no dispersion, so it binds large fragments too weakly. A star marks what is adsorbed. Each fragment is alone in its cell on a clean face, where a film that grows is crowded and rough. Energies are electronic, with no zero-point energy unless they say so. The slab is Ni64, with its lowest 32 atoms held, in a cell of 0.85 nm² by 22.5 Å, with a dipole correction. Its k-mesh is 2×2 shifted for structures and 3×3 shifted for energies, which are extrapolated from a Gaussian smearing of 0.2 eV. Each energy had a search for lower electronic states. rev-vdW-DF2's also tested for a magnet, and the other methods have spin only where it found one. Wavenumbers are with the slab held still, so by the reduced mass the stretch of a bond to one of its atoms is too low, by up to about half where that atom is much the lighter. Reactants and products are each at their lowest found, and apart, from runs that aren't among those timed here. Free molecules and solids were relaxed in rev-vdW-DF2 too, in cells and meshes of their own, and each method has one cutoff for them and the slab. Atoms count as bonded within 1.22 times the sum of their covalent radii plus 0.1 Å, and hollows of different stacking aren't told apart.", "search": "The learned potential PET-MAD began 18 scans and 40 guesses with the bonds half made, and refined the lowest, which it also tried at 24 other places. Another learned potential climbed from 32 copies of the lowest tops. DFT tried 3 of the lowest paths, and a lower one may exist. Moves between sites and conformers are taken to be faster than the step. One calculator jumped between all these structures, which is the likely cause of any warning on its trajectory's energy.", "known_errors": ["Against 15 barriers of small molecules on Ru, Rh, Ir and NiAl, derived from measurements (three are those of functionals that match molecular beams, one of them RPBE), the mean absolute error was 0.41 eV (46% of the mean size) in rev-vdW-DF2, 0.50 (55%) in r²SCAN+rVV10, 0.35 (39%) in optB88-vdW and 0.16 (18%) in RPBE. On average rev-vdW-DF2 put the 7 from the gas 0.56 eV (77%) too low, the 5 splittings on the surface 0.29 eV (31%) too low and the 3 recombinations 0.28 eV (22%) too high. In rev-vdW-DF2, 29 differences between them of over 0.2 eV (0.87 on average) were 58% off, and 86% had the right sign. So rev-vdW-DF2 missed our pass mark (0.2 eV and 25%, with differences under 50% off and 85% right in sign). RPBE met it. Trends between faces are barely tested. No measured case had a halogen, a precursor or a large ligand, or was on Mo or a silicide.", "In all 26 whole reactions that were checked against tabulated enthalpies (of metal halides, carbonyls and RuO₄), all four methods put the way from the gaseous precursor to the film too far uphill, by a mean 1.6 to 1.9 eV a molecule (47% to 57% of the mean size). Their spread doesn't show this error, and how it's shared among the steps is unknown.", "A random 162 steps were searched again on PET-MAD alone, about three times as hard and from another seed. In rev-vdW-DF2 its top was over 0.1 eV lower (about 14% of a typical barrier) in 24, and that much higher in 11. Only 10 of the lower ones were converged saddles that lead to the products, and those were at most 0.5 eV lower.", "As a test of the program alone, VASP made r²SCAN+rVV10 single points on the same structures for 1099 steps of smaller fragments without spin. Its barriers differed from our DFT code's by a mean 0.004 eV (0.6% of their mean size), and by at most 0.03."], "outcome": "The top is a saddle that was converged on DFT's forces, with a negative curvature along its mode. DFT relaxations from its two sides gave the structures before and after it. Those could stop at 0.05 eV/Å, so either may be a shelf and no true minimum. The Al–Cl distance is already 2.98 Å in the minimum before this saddle, as such a bond is stretched in the reactant too. DFT also followed that first stretch, and its top lies 0.00 eV lower in rev-vdW-DF2, though that is no converged saddle.", "top_above_the_reactants_eV": {"rev-vdW-DF2": 0.03, "r²SCAN+rVV10": 0.07, "optB88-vdW": 0.01, "RPBE": 0.02, "range": "0.06 eV, of values near zero (0.06 eV without RPBE)"}, "top_above_the_free_molecule_eV": {"rev-vdW-DF2": -1.77, "r²SCAN+rVV10": -2.11, "optB88-vdW": -1.76, "RPBE": -0.5, "range": "1.61 eV, 105% of their mean size (0.35 eV without RPBE)", "signs": "agree"}, "reaction_energy_eV": {"rev-vdW-DF2": -0.17, "r²SCAN+rVV10": -0.16, "optB88-vdW": -0.16, "RPBE": -0.2, "range": "0.04 eV, 23% of their mean size (0.01 eV without RPBE)", "signs": "agree"}, "rates": {"about": "By transition-state theory, at kT/h over the highest in free energy of the top and the two sides, with no tunnelling, diffusion or count of equivalent paths. Where two fragments meet, a constant is per site, and is to be multiplied by both coverages. The adsorbate's atoms vibrate harmonically on a rigid slab, with imaginary modes and those under 50 cm⁻¹ raised to that, which understates the entropy of what is loosely bound.", "°C": [200, 300, 400], "forward": {"rev-vdW-DF2_zero_point_change_to_the_top_eV": -0.01, "rev-vdW-DF2_prefactor_over_the_top_at_300_°C_per_s": "3.2e+12", "log10_rate_constant_per_s": {"rev-vdW-DF2": [12.3, 12.3, 12.4], "r²SCAN+rVV10": [11.8, 11.9, 12.0], "optB88-vdW": [12.4, 12.5, 12.5], "RPBE": [12.4, 12.4, 12.4], "range": [0.6, 0.6, 0.5], "range_without_RPBE": [0.6, 0.6, 0.5]}}, "backward": {"rev-vdW-DF2_zero_point_change_to_the_top_eV": -0.01, "rev-vdW-DF2_prefactor_over_the_top_at_300_°C_per_s": "3.6e+12", "log10_rate_constant_per_s": {"rev-vdW-DF2": [10.5, 10.9, 11.2], "r²SCAN+rVV10": [10.2, 10.6, 10.9], "optB88-vdW": [10.7, 11.1, 11.3], "RPBE": [10.3, 10.7, 11.0], "range": [0.5, 0.5, 0.4], "range_without_RPBE": [0.5, 0.5, 0.4]}}, "from_the_gas": {"about": "Of an ideal gas that is trapped at every collision, and then either leaves or takes this step, on 15 sites a nm².", "collisions_per_site_and_s_at_10_Pa": [7600.0, 6900.0, 6400.0], "log10_chance_per_collision": {"rev-vdW-DF2": [0.0, 0.0, 0.0], "r²SCAN+rVV10": [0.0, 0.0, 0.0], "optB88-vdW": [0.0, 0.0, 0.0], "RPBE": [-0.1, -0.5, -0.9], "range": [0.1, 0.5, 0.9], "range_without_RPBE": [0.0, 0.0, 0.0]}}}, "in_rev-vdW-DF2": {"apart": {"Al(CH3)Cl2*": "Al to 3 Ni; Cl to 1 Ni; Cl to 3 Ni", "Al(CH3)Cl*": "Al to 4 Ni; Cl to 1 Ni", "Cl*": "Cl to 3 Ni"}, "along_the_path": {"before": {"eV_against_the_top_on_the_structures_mesh": -0.07, "parting_Al1–Cl7_Å": 2.98, "bonded": "Al to 4 Ni; Cl to 1 Ni; Cl to 3 Ni"}, "top": {"eV_against_the_top_on_the_structures_mesh": 0.0, "parting_Al1–Cl7_Å": 3.41, "bonded": "Al to 4 Ni; Cl to 1 Ni; Cl to 2 Ni"}, "after": {"eV_against_the_top_on_the_structures_mesh": -0.13, "parting_Al1–Cl7_Å": 4.12, "bonded": "Al to 4 Ni; Cl to 1 Ni; Cl to 3 Ni"}}, "at_the_top": {"bonds_to_the_slab_Å": {"Al1–Ni(s)": [2.35, 2.42, 2.83, 2.94], "Cl6–Ni(s)": [2.34], "Cl7–Ni(s)": [2.23, 2.26]}, "own_bonds_Å": {"Al1–C2": 1.95, "C2–H3": 1.1, "C2–H4": 1.1, "C2–H5": 1.1, "Al1–Cl6": 2.29}, "bader_charge_e": 0.18, "bader_charges_e": {"Al1": 2.0, "C2": -0.72, "H3": 0.02, "H4": 0.02, "H5": 0.02, "Cl6": -0.69, "Cl7": -0.47}, "work_function_eV": {"clean": 5.33, "with_it": 5.12}, "d_band_centre_of_the_bonded_atoms_when_clean_eV": -1.46, "moment_of_the_cell_μB": {"clean": 41.45, "with_it": 40.86}, "largest_move_of_a_slab_atom_Å": 0.13, "wavenumbers_cm-1": "61i 31 52 66 75 107 132 149 162 230 242 314 623 636 664 1156 1388 1394 2938 3015 3029", "structure_Å": "Al1 0.00 0.00 2.01; C2 -0.81 -0.57 3.69; H3 -1.33 0.28 4.16; H4 -0.04 -0.93 4.38; H5 -1.54 -1.38 3.52; Cl6 1.84 1.28 2.45; Cl7 2.59 -2.21 1.91; Ni(s) 1.99 1.05 0.13; Ni(s) -1.70 -1.11 0.03; Ni(s) -0.51 1.03 -0.05; Ni(s) 0.73 -1.12 -0.01; Ni(s) 3.29 -1.11 0.05; Ni(s) 1.99 -3.30 0.05"}}, "notes": ["No barrier was sought between the gas and its adsorbed state."], "run_times": ["a search for a fragment's poses with the learned potential PET-MAD (71 atoms): 1,153 s on 16 vCPUs (Intel Xeon).", "a search for a step's saddles with the learned potential PET-MAD (71 atoms): 1,145 s on 16 vCPUs (Intel Xeon).", "rev-vdW-DF2 search for a saddle and its ends in our DFT code, with the learned potential PET-MAD choosing the steps, 3 runs (71 atoms): 635 to 4,247 s each on 16 vCPUs (AMD EPYC, Intel Xeon).", "rev-vdW-DF2 relaxation of a slab in our DFT code (64 atoms): 78 s on 16 vCPUs (AMD EPYC).", "rev-vdW-DF2 single point on a slab in our DFT code, with a search for lower electronic states, 3 runs (64 to 71 atoms): 145 to 358 s each on 16 vCPUs (AMD EPYC, Intel Xeon).", "r²SCAN+rVV10 single point on a slab in our DFT code, with a search for lower electronic states, 2 runs (64 to 71 atoms): 550 to 680 s each on 16 vCPUs (Intel Xeon).", "optB88-vdW single point on a slab in our DFT code, with a search for lower electronic states, 2 runs (64 to 71 atoms): 158 to 517 s each on 16 vCPUs (AMD EPYC, Intel Xeon).", "RPBE single point on a slab in our DFT code, with a search for lower electronic states, 2 runs (64 to 71 atoms): 316 to 510 s each on 16 vCPUs (Intel Xeon).", "searches for saddles and their ends with a learned potential, and not DFT (71 atoms): 17 s on one shared H100.", "rev-vdW-DF2 force constants of an adsorbate by finite differences in our DFT code, 2 runs (71 atoms): 340 to 1,562 s each on 16 vCPUs (AMD EPYC, Intel Xeon)."]}